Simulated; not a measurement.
{"subject": "Diffusion of one Al adatom on Cu(100) under 1.5% of biaxial tension", "series": ["Adatoms on Cu(100) under 1.5% of biaxial tension, in which the adatom changes", "Al adatoms on Cu(100), under strain, in which the biaxial strain changes"], "substrate": "The cell has Cu₈₀ and one adatom, in 10.22 × 10.22 Å at 90°, and is 22.6 Å high. It was cut from the fcc crystal (a = 3.561 Å in r²SCAN+rVV10), with close-packed rows along x, and its lowest 32 atoms are held. The clean slab was relaxed in each semilocal method, also from one random shake, which found nothing lower by over 0.02 eV. No other reconstruction was tried, whatever the real face does.", "method": {"r²SCAN+rVV10": "Plane-wave PAW in the DFT code, with a cutoff of 450 eV (the middle of a smooth one), 3 × 3 k-points centred on Γ, Gaussian smearing of 0.15 eV extrapolated to zero, and a dipole correction. Sites and saddles were run without spin, unless a test of each found a lower magnetic state. Each site and saddle is converged to 0.03 eV/Å on DFT's own forces, and each saddle's DFT curvature along its path is negative or nearly zero, unless a doubt says otherwise. Forces had an SCF tolerance of 1e-6 eV an atom, which is looser than the default. Each energy had the default, and the program's search for lower electronic states.", "PBEsol": "Converged in the same way at its own lattice constant (+0.1%), with a cutoff of 420 eV. Its points began at r²SCAN+rVV10's, and it had no search of its own for other sites or paths.", "RPBE": "Converged in the same way at its own lattice constant (+3.2%), with a cutoff of 420 eV. Its points began at r²SCAN+rVV10's, and it had no search of its own for other sites or paths.", "search": "The learned potential PET-MAD-S v1.6.0 and then PET-OMAD-S v1.0.0, corrected to this case's 14 r²SCAN+rVV10 points, proposed the structures. From 5 unlike places it found 1 site and traced 1 path between sites, and 2 exchanges with one surface atom, of which DFT followed the lowest if it came within about 0.6 eV of the hops. Every energy here is DFT's, but which sites a saddle joins, and the stability of each point in other directions, rest on that corrected potential.", "left_out": "The energies have no zero-point or thermal part, and no spin–orbit coupling. The cell is neutral, and the surface has no defects but those named."}, "known_errors": ["No measurement on a strained, capped, alloyed or partly covered metal was compared. Against 87 measured barriers on flat faces, mostly of metals, r²SCAN+rVV10's median error is 26% (0.08 eV), more often too high than too low, which misses our mark of 20%. Between cases that share an adatom or a substrate and differ by over 0.1 eV, it has the right order in 169 of 186 pairs, with a mean error of 47% of the mean difference. The measurements have errors too, and those of different laboratories sometimes differ severalfold. On the 67 that all three have, the median errors are 25% in r²SCAN+rVV10, 26% in PBEsol and 19% in RPBE.", "Against 26 measured adsorption energies of metal atoms, nearly all on metals, r²SCAN+rVV10's median error is 26% (0.53 eV; always guessing the measured median gives 15%), and it binds too strongly in 21. That misses our mark of 10%.", "A harder search from other starts, begun on another potential, was made for 24 random cases of this sort. It changed none of 31 barriers by over 0.03 eV, and 2 more had a value in only one of the searches. Rearranged structures are only met by chance, and it met one over 0.1 eV below the usual search's lowest in 1 of those cases. In one its lowest site was 1.6 eV (20%) higher.", "In 15 random cases on flat metals, two more layers with a finer k-mesh and more vacuum changed barriers by a mean of 0.01 eV (2% of their mean size) and at most 0.03 eV, and adsorption energies by a mean of 0.04 eV (1% or less of their mean size) and at most 0.14 eV. In 1 case the larger cell gave no barrier. In one more the two cells' lowest sites were unlike structures, 2.8 eV apart.", "In 11 random cases on flat metals, a wider cell changed barriers by a mean of 0.01 eV (3% of their mean size) and at most 0.07 eV, and adsorption energies by a mean of 0.04 eV (1% of their mean size) and at most 0.11 eV. In one more the two cells' lowest sites were unlike structures, 1.1 eV apart."], "meanings": "An adsorption energy is from the clean slab and the free atom, and is negative where the atom binds. A barrier for hopping is the highest saddle on the lowest route that was found from the adatom's lowest site to a copy of it, less that site's energy. A structure counts as rearranged, and not as a site, if an atom of the slab has left its place, or if the adatom lies over 2 Å below where it would touch the slab from above (by covalent radii). In an exchange the adatom takes a surface atom's place, and that atom becomes the adatom. Its barrier also counts from the lowest site.", "energies_eV": {"barrier for hopping, in the easiest direction": {"r²SCAN+rVV10": 0.571, "PBEsol": 0.561, "RPBE": 0.493}, "barrier for exchange with a surface atom": {"r²SCAN+rVV10": 0.661, "PBEsol": 0.626, "RPBE": 0.45}, "adsorption energy": {"r²SCAN+rVV10": -3.813, "PBEsol": -3.873, "RPBE": -3.057}}, "agreement_between_methods": ["The barrier for hopping spans 0.078 eV among these 3 methods, or 14% of their mean size.", "The adsorption energy spans 0.816 eV among these 3 methods, or 23% of their mean size.", "Of the easiest hop and exchange, the easiest hop is lower in r²SCAN+rVV10 and PBEsol, while exchange is lower in RPBE.", "They agree on the sign of each energy that more than one of them gives."], "rates_per_second": {"about": "At 25, 100, 250 and 400 °C, for crossing one copy of that saddle from the site that its barrier counts from, by transition-state theory with no tunnelling or recrossing. Every method takes r²SCAN+rVV10's prefactors, which treat the adatom alone, on a held slab, as a quantum harmonic oscillator. The prefactors haven't been checked against measurements, and an error of 0.1 eV in a barrier changes a rate 49-fold at 25 °C and 5.6-fold at 400 °C.", "hopping, in the easiest direction": {"prefactor": "6.8e12, 6.7e12, 6.6e12, 6.6e12 (from vibrations of 5.8, 5.8 and 7.2 THz at the site, and 4.8 and 7.7 THz across the saddle)", "r²SCAN+rVV10": "1.5e3, 1.3e5, 2.1e7, 3.5e8", "PBEsol": "2.2e3, 1.8e5, 2.6e7, 4.1e8", "RPBE": "3.1e4, 1.5e6, 1.2e8, 1.3e9", "fastest_over_slowest": "21, 11, 5.6, 3.8"}, "exchange with a surface atom": {"prefactor": "6.8e12, 6.7e12, 6.6e12, 6.6e12 (assumed to be that for hopping in the easiest direction, so these rates may be tenfold off or more)", "r²SCAN+rVV10": "4.5e1, 7.9e3, 2.8e6, 7.4e7", "PBEsol": "1.8e2, 2.3e4, 6.1e6, 1.3e8", "RPBE": "1.7e5, 5.6e6, 3.0e8, 2.8e9", "fastest_over_slowest": "3.7e3, 7.1e2, 1.1e2, 38"}}, "routes_in_r²SCAN+rVV10": {"barrier for hopping, in the easiest direction": "Routes of this height span the whole plane. On the corrected potential one of them has 1 move, of 2.6 Å, and advances by (0.0, -2.6) Å.", "barrier for exchange with a surface atom": "On the corrected potential the Cu atom that is pushed out ends 3.7 Å from where the adatom was."}, "sites_and_saddles_in_r²SCAN+rVV10": {"lowest site": {"place": "a fourfold hollow", "nearest_neighbours_A": "4 Cu at 2.42", "height_over_the_clean_slab's_outermost_atom_A": 1.6, "most_displaced_atom_of_the_slab": "Cu, by 0.07 Å", "adatom's_Bader_charge_e": 0.96, "adatom's_Hirshfeld_moment_muB": 0.0, "change_in_the_work_function_eV": -0.04, "atoms_around_the_adatom_A": "Al 0.00 0.00 0.00; Cu 1.31 1.31 -1.55; Cu 1.31 -1.31 -1.55; Cu -1.31 1.31 -1.55; Cu -1.31 -1.31 -1.55; Cu 0.00 0.00 -3.29; Cu 2.54 0.00 -3.28; Cu 0.00 2.54 -3.28; Cu -2.55 0.00 -3.28; Cu 0.00 -2.55 -3.28"}, "saddle of the hop": {"energy_over_the_lowest_site_eV": 0.571, "place": "a bridge", "nearest_neighbours_A": "2 Cu at 2.34", "height_over_the_clean_slab's_outermost_atom_A": 1.89, "most_displaced_atom_of_the_slab": "Cu, by 0.06 Å", "adatom's_Bader_charge_e": 0.79, "adatom's_Hirshfeld_moment_muB": 0.0, "change_in_the_work_function_eV": -0.11, "adatom's_rough_share_of_the_motion_along_the_path": 0.95, "atoms_around_the_adatom_A": "Al 0.00 0.00 0.00; Cu 1.33 0.00 -1.92; Cu -1.33 0.00 -1.92; Cu -1.27 -2.51 -1.85; Cu 1.27 -2.51 -1.85; Cu -1.27 2.51 -1.85; Cu 1.27 2.51 -1.85; Cu 0.00 -1.28 -3.60; Cu 0.00 1.28 -3.60"}, "saddle of the exchange": {"energy_over_the_lowest_site_eV": 0.661, "nearest_neighbours_A": "1 Cu at 2.32, 2 Cu at 2.34, 1 Cu at 2.53, 1 Cu at 2.75", "height_over_the_clean_slab's_outermost_atom_A": 1.05, "most_displaced_atom_of_the_slab": "Cu, by 1.35 Å, with its neighbours 2 Cu at 2.29, 1 Al at 2.32, 1 Cu at 2.52, 1 Cu at 2.58 Å", "adatom's_Bader_charge_e": 1.25, "adatom's_Hirshfeld_moment_muB": 0.0, "change_in_the_work_function_eV": 0.03, "adatom's_rough_share_of_the_motion_along_the_path": 0.37, "atoms_around_the_adatom_A": "Al 0.00 0.00 0.00; Cu -1.63 -1.63 -0.24; Cu -0.98 1.85 -1.04; Cu 1.85 -0.98 -1.04; Cu 1.64 1.64 -1.00; Cu 0.38 0.38 -2.69; Cu -2.14 0.41 -2.69; Cu 0.41 -2.14 -2.69; Cu -0.76 -3.59 -1.05; Cu -3.59 -0.76 -1.05; Cu -2.11 -2.11 -2.67; Cu -3.47 1.73 -1.06; Cu 1.73 -3.47 -1.06; Cu 0.41 2.95 -2.76; Cu 2.95 0.41 -2.76"}, "end of the exchange": {"nearest_neighbours_A": "1 Cu at 2.40, 1 Cu at 2.52, 2 Cu at 2.54, 2 Cu at 2.56, 1 Cu at 2.63, 2 Cu at 2.64", "height_over_the_clean_slab's_outermost_atom_A": 0.14, "most_displaced_atom_of_the_slab": "Cu, by 2.43 Å, with its neighbours 2 Cu at 2.39, 1 Cu at 2.40, 1 Al at 2.40 Å", "place": "in the place of the atom that it pushed out", "adatom's_Bader_charge_e": 1.47, "adatom's_Hirshfeld_moment_muB": 0.0, "change_in_the_work_function_eV": -0.14, "atoms_around_the_adatom_A": "Al 0.00 0.00 0.00; Cu -1.36 -1.36 1.43; Cu 1.24 1.23 -1.82; Cu 2.54 -0.05 -0.14; Cu -0.04 2.54 -0.14; Cu -1.32 1.22 -1.82; Cu 1.22 -1.32 -1.82; Cu -2.63 -0.04 -0.10; Cu -0.03 -2.63 -0.10; Cu -1.32 -1.33 -1.86; Cu 2.51 2.51 -0.13; Cu -0.04 -0.04 -3.58; Cu -2.60 2.51 -0.13; Cu 2.51 -2.60 -0.13; Cu -2.64 -2.64 -0.12"}}, "clean_surface": {"work_function_eV": {"r²SCAN+rVV10": 4.57, "PBEsol": 4.61, "RPBE": 4.29}, "top_layer's_d_band_centre_from_the_Fermi_level_eV": {"r²SCAN+rVV10": {"Cu": -2.47}}}, "free_atom": {"moment_muB": {"r²SCAN+rVV10": 1.0, "PBEsol": 1.0, "RPBE": 1.0}}, "run_times": ["r²SCAN+rVV10 relaxation of a bulk metal in the DFT code (1 atoms): 8 s on 8 vCPUs (AMD EPYC).", "r²SCAN+rVV10 relaxation of a clean slab (80 atoms): 384 s on 16 vCPUs (AMD EPYC).", "search for sites and paths on the learned potential PET-MAD-S v1.6.0 (81 atoms): 211 s on 8 vCPUs (Intel Xeon).", "r²SCAN+rVV10 single points that steer the search in the DFT code, 3 runs (81 atoms): 39 to 326 s each on 16 vCPUs (AMD EPYC, Intel Xeon).", "search for sites and paths on the learned potential PET-OMAD-S v1.0.0, corrected to the DFT points so far, 3 runs (81 atoms): 104 to 152 s each on 8 vCPUs (AMD EPYC, Intel Xeon).", "r²SCAN+rVV10 points that settle a minimum, and its search for lower states, in the DFT code, 2 runs (81 atoms): 391 to 547 s each on 16 vCPUs (AMD EPYC, Intel Xeon).", "r²SCAN+rVV10 points that settle a saddle, and its search for lower states, in the DFT code, 2 runs (81 atoms): 466 to 653 s each on 16 vCPUs (AMD EPYC).", "r²SCAN+rVV10 single point of a clean slab, with the search for lower states, in the DFT code (80 atoms): 401 s on 16 vCPUs (AMD EPYC).", "r²SCAN+rVV10 states of a free atom in the DFT code (1 atoms): 222 s on 8 vCPUs (AMD EPYC).", "r²SCAN+rVV10 single points for the adatom's vibrations in the DFT code, 2 runs (81 atoms): 189 to 198 s each on 16 vCPUs (AMD EPYC).", "PBEsol relaxation of a bulk metal in the DFT code (1 atoms): 7 s on 8 vCPUs (AMD EPYC).", "PBEsol relaxation of a clean slab, 2 runs (80 atoms): 16 to 204 s each on 16 vCPUs (AMD EPYC).", "PBEsol single point of a clean slab, with the search for lower states, in the DFT code (80 atoms): 272 s on 16 vCPUs (AMD EPYC).", "PBEsol states of a free atom in the DFT code (1 atoms): 65 s on 8 vCPUs (AMD EPYC).", "PBEsol points that settle a minimum, and its search for lower states, in the DFT code (81 atoms): 264 s on 16 vCPUs (Intel Xeon).", "PBEsol points that settle a saddle, and its search for lower states, in the DFT code, 2 runs (81 atoms): 249 to 499 s each on 16 vCPUs (AMD EPYC, Intel Xeon).", "RPBE relaxation of a bulk metal in the DFT code (1 atoms): 6 s on 8 vCPUs (AMD EPYC).", "RPBE relaxation of a clean slab, 2 runs (80 atoms): 18 to 228 s each on 16 vCPUs (AMD EPYC).", "RPBE single point of a clean slab, with the search for lower states, in the DFT code (80 atoms): 239 s on 16 vCPUs (AMD EPYC).", "RPBE states of a free atom in the DFT code (1 atoms): 41 s on 8 vCPUs (AMD EPYC).", "RPBE points that settle a minimum, and its search for lower states, in the DFT code (81 atoms): 271 s on 16 vCPUs (Intel Xeon).", "RPBE points that settle a saddle, and its search for lower states, in the DFT code, 2 runs (81 atoms): 353 to 393 s each on 16 vCPUs (Intel Xeon)."]}